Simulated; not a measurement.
{"formula": "CaFe2O4", "space_group": "Pmmn", "property": "relaxed structure and formation energy", "method": {"name": "r²SCAN+U (U = 2.5 eV on Fe)", "program": "dft", "known_error": "On oxides and halides with a U in our tests, it missed measured formation enthalpies by 0.03 eV per atom and volumes by 1% on average. Its competing phases and elements may have used any of our builds. Put on one zero, their energies agreed within 0.13 meV per atom in nine of ten, but about one magnetic run in fifty ended in another state."}, "notes": ["A learned potential took the relaxation's first steps, and DFT finished it. No distortion of lower symmetry was looked for, except any that an order of spins or orbitals brings, so the crystal may be unstable against one.", "The hull is built from a list of measured and predicted phases of these elements, in the same method. Most of those were relaxed by a learned potential and then loosely by DFT, which in a few left the potential's cell as it was.", "The energies of the metals with a U, and of O₂, F₂ and Cl₂, each have a shift that is fitted to measured formation enthalpies.", "A label such as Ca1 counts that element's sites, in the structure's order.", "The formation energy is relative to fcc Ca, Fe's fitted energy and O₂'s fitted energy.", "In our tests on oxides, the gap in r²SCAN with a U missed measured ones by 0.5 eV on average, and was about as often too wide as too narrow.", "r²SCAN+U can choose the wrong magnetic order, or give one to a crystal that really has none."], "structure": {"origin_choice": 2, "cell": {"a": 5.954, "b": 11.119, "c": 5.171}, "sites": [["Ca", "2a", 0.25, 0.25, 0.1423], ["Ca", "2b", 0.25, 0.75, 0.4688], ["Fe", "4c", 0, 0, 0], ["Fe", "4e", 0.25, 0.016, 0.5032], ["O", "4e", 0.25, 0.0984, 0.8409], ["O", "4e", 0.25, 0.5899, 0.1822], ["O", "8g", 0.0025, 0.6044, 0.6661]], "relaxed_in": "r²SCAN+U (U = 2.5 eV on Fe)", "before_relaxation": {"source": "a calculated one from the Alexandria database", "space_group": "Pmmn", "origin_choice": 2, "cell": {"a": 6.005, "b": 11.213, "c": 5.215}, "sites": [["Ca", "2a", 0.25, 0.25, 0.1427], ["Ca", "2b", 0.25, 0.75, 0.4677], ["Fe", "4c", 0, 0, 0], ["Fe", "4e", 0.25, 0.0149, 0.5041], ["O", "4e", 0.25, 0.0983, 0.8418], ["O", "4e", 0.25, 0.59, 0.1822], ["O", "8g", 0.0027, 0.6043, 0.6657]]}}, "values": {"formation_energy_eV_per_atom": -2.146, "energy_above_hull_meV_per_atom": 46, "band_gap_eV": 1.55, "gap_is_direct": true, "least_direct_gap_eV": 1.55, "density_g_per_cm3": 4.19, "volume_Å3_per_atom": 12.23, "magnetic_order": "antiferromagnetic", "kind_of_order_is_decided_in_this_method": true, "net_moment_μB_per_formula_unit": 0.0, "dimensions_of_bonding": 3, "is_polar": false, "nearest_neighbours_Å": {"Fe–O": 1.97, "Ca–O": 2.3}, "neighbours": {"Ca1 and Ca2": "6 O at 2.30 to 2.42 Å [CaO₆ trigonal prism]", "Fe1 and Fe2": "6 O at 1.97 to 2.16 Å [FeO₆ octahedron, angles 84 to 99°]", "O1 and O2": "3 Fe at 1.97 to 2.04 Å and 1 Ca at 2.30 to 2.32 Å", "O3": "3 Fe (1 at 2.00, 1 at 2.08 and 1 at 2.16 Å) and 2 Ca at 2.42 Å"}, "shortest_distances_of_other_pairs_Å": {"Ca–Fe": 2.96, "Fe–Fe": 2.97, "Ca–Ca": 3.59}, "lowest_mixture_of_other_formulas": [{"formula": "Ca2Fe2O5", "space_group": "Pnma", "share_of_atoms": 0.643, "formation_energy_eV_per_atom": -2.452, "structure_is_from": "the Materials Project"}, {"formula": "Fe2O3", "space_group": "R-3c", "share_of_atoms": 0.357, "formation_energy_eV_per_atom": -1.703, "structure_is_from": "the Materials Project"}], "energy_above_that_mixture_meV_per_atom": 38}, "measured": ["Measured on CaFe2O4 (orthorhombic, Pnma): band gap 1.9 eV.", "Measured on CaFe2O4 (Pnma): band gap 1.9 eV (p-type).", "Measured on Ca(FeO2)2 (Pnma): band gap 1.92 eV (powder, diffuse reflectance).", "Measured on CaFe2O4 (Pnma): density 4.68 g/cm³.", "Measured on CaFe2O4 (Pnma): formation enthalpy -363.37 kcal/mol, or -2.251 eV/atom (298 K).", "Measured on CaFe2O4 (Pnma): formation enthalpy -363.37 kcal/mol (298 K)."], "notes_on_the_results": {"notes": ["Through its 6 O, Ca1 shares edges with 2 Ca and 6 Fe, and corners with 6 Fe. Through its 6 O, Ca2 shares faces with 2 Fe, edges with 2 Ca, and corners with 12 Fe. Through its 6 O, Fe1 shares edges with 2 Ca and 6 Fe, and corners with 4 Ca. Through its 6 O, Fe2 shares a face with 1 Ca, edges with 1 Ca and 6 Fe, and corners with 5 Ca.", "The crystal lies 46 meV per atom above another structure of this formula, one from the Materials Project in space group Pnma. That structure has a formation energy of −2.192 eV per atom and 10.7 Å³ per atom, and is listed with 28 atoms in its primitive cell. On its own mesh of k-points, that structure's gap is 2.0 eV in r²SCAN+U (a full calculation may find another magnetic order, and a gap that differs by about 1 eV). The Materials Project or the COD lists a sample in that space group.", "Occupations of the d shells' natural orbitals, out of 1 for each spin, with U = 2.5 eV on Fe: Fe1, majority 1.00 × 3, 0.99 × 2 and minority 0.29, 0.27, 0.08 × 3; Fe2, majority 1.00 × 3, 0.99 × 2 and minority 0.29, 0.27, 0.09 × 3.", "The band gap is direct, at the zone-boundary point k = (0, 0.5, 0). The conduction bands are as low at Γ, to within 0.01 eV. Here k is in the reciprocal axes of the conventional cell."]}, "run_times": {"relaxation_and_ground_state": ["The learned potential PET-OMat, first guess at the structure, which DFT may not use (28 atoms): 10 s on 4 vCPUs (AMD EPYC).", "r²SCAN+U single point, 24 runs (28 atoms): from 17 s (24 k-points, light settings) to 57 s (24 k-points, spin-polarised) on 4 vCPUs (AMD EPYC), summing to 12 min.", "r²SCAN+U single point, 30 runs (spin-polarised): from 10 s (28 atoms, 24 k-points, light settings) to 46 s (56 atoms, 60 k-points) on 16 vCPUs (AMD EPYC), summing to 9.6 min.", "r²SCAN+U relaxation, 7 runs (spin-polarised, 5 steps): from 19 s (28 atoms, 24 k-points) to 30 s (56 atoms, 16 k-points) on 16 vCPUs (AMD EPYC), summing to 2.6 min.", "r²SCAN+U single point with band energies, 2 runs (28 atoms, 120 k-points, spin-polarised): 54 s (bands at 26 k-points) and 60 s (bands at 98 k-points) on 16 vCPUs (AMD EPYC).", "Together these used 4.6 vCPU-hours."]}}